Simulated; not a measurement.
{"formula": "SrMgPd", "space_group": "P4/nmm", "property": "Bader charges", "method": {"name": "r²SCAN, with Bader's analysis of the density", "program": "our DFT code", "known_error": "In our tests on over 100 crystals, our DFT code's and VASP's mean charges of an element differed by 0.01 e in the median, and by about 0.3 e at most, in perchlorates, where our DFT code's match a calculation with all the electrons."}, "notes": ["A Bader charge is not an oxidation state: in a salt it's usually smaller, and in an alloy it also counts how the atoms share the space.", "Our own script averages the atoms' charges, and gives any maximum of the density on a bond between two like atoms of a non-metal or metalloid to those atoms.", "Electrons between the atoms, as in an electride, count as an atom's unless the density has a maximum there."], "caution": "The crystal's structure or ground state is in some doubt; see the notes after the results.", "structure": {"origin_choice": 2, "cell": {"a": 4.395, "c": 7.951}, "sites": [["Sr", "2c", 0.25, 0.25, 0.3437], ["Mg", "2a", 0.75, 0.25, 0], ["Pd", "2c", 0.25, 0.25, 0.7925]], "relaxed_in": "r²SCAN", "starting_structure": "a calculated one from the Alexandria database"}, "values": {"mean_charges_e": {"Sr": 1.26, "Mg": 1.38, "Pd": -2.64}, "mean_basin_volumes_Å3": {"Sr": 22.7, "Mg": 8.1, "Pd": 46.0}}, "ground_state": {"method": "r²SCAN", "program": "our DFT code", "energy_above_hull_meV_per_atom": 8, "magnetic_order": "none"}, "notes_on_the_results": {"notes": ["The remaining notes are on the crystal's structure and ground state.", "The crystal lies 8 meV per atom above another structure of this formula, one built by analogy with a form of SrMgPt, in space group Pnma."]}, "run_times": {"this_property": ["Our DFT code, r²SCAN single point with Bader charges (6 atoms, 576 k-points): 26 s on 4 vCPUs (Intel Xeon)."]}}